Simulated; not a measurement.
{"formula": "BaPdF4", "space_group": "I4/mcm", "property": "electronic permittivity and Born charges", "method": {"name": "HSE06 perturbation theory, with the ions held, on the structure from r²SCAN", "program": "dft", "known_error": "In our tests of HSE06 on 19 crystals without moments, the electronic permittivity was typically 2% from the measured one, and at worst 35% too low."}, "notes": ["The indices and the reflectance, at normal incidence, hold well below the gap and above the vibrations, and the polarisability is by Clausius and Mossotti's relation. A single permittivity is a mean over directions, and the single index and the reflectance follow from the mean electronic permittivity. The principal indices are listed lowest first, and the birefringence is their spread.", "Tensors have x along a and y in the plane of a and b, and a Born tensor is that of the atom at its site's listed position, with a row for each direction of the field.", "The structure's stability wasn't tested in HSE06.", "The remaining notes are on the crystal's structure and ground state.", "In our tests on compounds of Rh, Ir, Pd, Pt or Au with oxygen or a halogen, the gap in r²SCAN was typically 30 to 50% narrower than HSE06's, which may itself be too wide."], "values": {"electronic_permittivity": 2.46, "refractive_index": 1.57, "principal_refractive_indices": [1.557, 1.557, 1.592], "birefringence": 0.035, "reflectance_below_the_gap": 0.049, "electronic_polarisability_Å3_per_formula_unit": 8.12, "electronic_permittivity_tensor": [[2.42, 0, 0], [0, 2.42, 0], [0, 0, 2.53]], "born_charges_e": [{"site": "Ba", "mean": 2.76, "tensor": [[2.83, 0, 0], [0, 2.83, 0], [0, 0, 2.61]]}, {"site": "Pd", "mean": 1.81, "tensor": [[1.51, 0.94, 0], [0.94, 1.51, 0], [0, 0, 2.43]]}, {"site": "F", "mean": -1.14, "tensor": [[-1.08, -0.11, -0.45], [-0.11, -1.08, -0.45], [-0.45, -0.45, -1.26]]}]}, "structure": {"cell": {"a": 6.181, "c": 10.881}, "sites": [["Ba", "4a", 0, 0, 0.25], ["Pd", "4d", 0, 0.5, 0], ["F", "16l", 0.1611, 0.6611, 0.128]], "relaxed_in": "r²SCAN", "starting_structure": "a calculated one from the Materials Project"}, "ground_state": {"method": "r²SCAN", "program": "dft", "energy_above_hull_meV_per_atom": 0, "magnetic_order": "none"}, "run_times": {"this_property": ["HSE06 single point (12 atoms, 3×3×3 k-mesh): 13 s on 16 vCPUs (AMD EPYC).", "HSE06 DFPT permittivity and Born charges with their ground state (12 atoms, 3×3×3 k-mesh): 77 s on 16 vCPUs (AMD EPYC).", "Together these used 24 vCPU-minutes."]}}